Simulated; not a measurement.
{"formula": "La6Al2ON", "space_group": "Fm-3m", "property": "relaxed structure and formation energy", "method": {"name": "r²SCAN+rVV10", "program": "dft"}, "notes": ["A learned potential took the relaxation's first steps, and DFT finished it. No distortion of lower symmetry was looked for, except any that an order of spins or orbitals brings, so the crystal may be unstable against one.", "The hull is built from a list of measured and predicted phases of these elements, in the same method. Most of those were relaxed by a learned potential and then loosely by DFT, which in a few left the potential's cell as it was.", "The states at the Fermi level are averaged over about 0.1 eV.", "Our list of phases has no other structure of this formula, so none was compared."], "structure": {"cell": {"a": 10.096}, "sites": [["La", "24e", 0.2519, 0, 0], ["Al", "8c", 0.25, 0.25, 0.25], ["O", "4a", 0, 0, 0], ["N", "4b", 0.5, 0.5, 0.5]], "relaxed_in": "r²SCAN+rVV10", "before_relaxation": {"source": "a calculated one from the Alexandria database", "space_group": "Fm-3m", "cell": {"a": 10.127}, "sites": [["La", "24e", 0.2521, 0, 0], ["Al", "8c", 0.25, 0.25, 0.25], ["O", "4a", 0, 0, 0], ["N", "4b", 0.5, 0.5, 0.5]]}}, "values": {"formation_energy_eV_per_atom": -1.212, "energy_above_hull_meV_per_atom": 0, "cohesive_energy_eV_per_atom": 5.26, "band_gap_eV": 0.0, "states_at_fermi_level_per_eV_per_atom": 0.43, "unenhanced_sommerfeld_coefficient_mJ_per_K2_per_mol_of_atoms": 1.02, "density_g_per_cm3": 5.92, "volume_Å3_per_atom": 25.73, "magnetic_order": "none", "dimensions_of_bonding": 3, "is_polar": false, "nearest_neighbours_Å": {"La–N": 2.5, "La–O": 2.54, "La–Al": 3.57}, "neighbours": {"La": "1 N at 2.50 Å, 1 O at 2.54 Å (N–La–O 180°), 8 La (4 at 3.54 and 4 at 3.60 Å) and 4 Al at 3.57 Å", "Al": "12 La at 3.57 Å [cuboctahedron]", "O": "6 La at 2.54 Å [OLa₆ octahedron]", "N": "6 La at 2.50 Å [NLa₆ octahedron]"}, "lowest_mixture_of_other_formulas": [{"formula": "La3AlN", "space_group": "Pm-3m", "share_of_atoms": 0.5, "formation_energy_eV_per_atom": -0.906, "structure_is_from": "the Materials Project"}, {"formula": "La3AlO", "space_group": "Pm-3m", "share_of_atoms": 0.5, "formation_energy_eV_per_atom": -1.486, "structure_is_from": "the Materials Project"}], "energy_above_that_mixture_meV_per_atom": -16}, "notes_on_the_results": {"notes": ["The formation energy is relative to double hcp La, fcc Al, O₂ molecules and N₂ molecules.", "The relaxed crystal is itself among the listed phases, one from Alexandria.", "No lower state came from starting with parallel spins. The first, coarse run had moments, which died in the relaxation."], "on_the_method": {"known_error": "On compounds with a large volume per atom in our tests, it missed measured formation enthalpies by 0.06 eV per atom and volumes by 1.7% on average. Its competing phases and elements may have used any of our builds. Put on one zero, their energies agreed within 0.13 meV per atom in nine of ten, but about one magnetic run in fifty ended in another state."}}, "run_times": {"relaxation_and_ground_state": ["The learned potential PET-MAD, first guess at the structure, which DFT may not use (10 atoms): 9 s on 4 vCPUs (Intel Xeon).", "r²SCAN+rVV10 single point, 5 runs (10 atoms): from 7 s (5×5×5 k-mesh, light settings) to 14 s (4×4×4 k-mesh, spin-polarised) on 4 vCPUs (AMD EPYC), summing to 56 s.", "r²SCAN+rVV10 relaxation (10 atoms, 6×6×6 k-mesh, spin-polarised, 4 steps): 13 s on 16 vCPUs (AMD EPYC).", "r²SCAN+rVV10 single point with band energies (10 atoms, 6×6×6 k-mesh, bands at 47 k-points): 7 s on 16 vCPUs (Intel Xeon).", "Together these used 9.7 vCPU-minutes."]}}